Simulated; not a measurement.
{"formula": "TaRhIrCu", "space_group": "F-43m", "property": "plasma frequency and Fermi velocity", "method": {"name": "r²SCAN", "program": "The DFT code and BoltzTraP2 26.3.1", "known_error": "In our tests on 28 metals, its plasma frequencies missed the measured ones by 13% in the median and were mostly too high, most of all in the magnets Fe and FeSn, at 1.7 and 2.6 times the measured."}, "notes": ["BoltzTraP2 interpolated the bands from 286 irreducible k-points. The sums over the Fermi surface are at 300 K, without spin–orbit coupling. The plasma frequency is Drude's, unscreened. All electrons are taken to have one mean free path λ, which isn't calculated. Correlations that make electrons heavier are left out."], "values": {"plasma_frequency_eV": 2.97, "rms_fermi_velocity_1e5_m_per_s": 5.6, "resistivity_times_mean_free_path_1e-16_ohm_m2": 34.2}, "structure": {"cell": {"a": 6.122}, "sites": [["Ta", "4a", 0, 0, 0], ["Rh", "4c", 0.25, 0.25, 0.25], ["Ir", "4d", 0.75, 0.75, 0.75], ["Cu", "4b", 0.5, 0.5, 0.5]], "relaxed_in": "r²SCAN", "starting_structure": "a calculated one from the Alexandria database"}, "ground_state": {"method": "r²SCAN", "program": "dft", "energy_above_hull_meV_per_atom": 26, "magnetic_order": "none"}, "notes_on_the_results": {"notes": ["On their own k-mesh, these sums have 0.15 states per eV and atom at the Fermi level."]}, "run_times": {"this_property": ["r²SCAN single point with band energies, 5 runs (4 atoms, 9×9×9 k-mesh): from 7 s (bands at 56 k-points) to 24 s (bands at 320 k-points) on 4 vCPUs (Intel Xeon), summing to 74 s.", "BoltzTraP2, band interpolation and Boltzmann transport, 3 runs (4 atoms, 5 bands): from 8 s (120 irreducible k-points) to 10 s (56 irreducible k-points) on 4 vCPUs (AMD EPYC), summing to 26 s.", "Together these used 6.7 vCPU-minutes."]}}